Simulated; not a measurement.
{"fragment": "BH3", "formula": "BH3", "covered_by": "hfac*, 3 in the cell, or 1.9 a nm²", "abbreviations": {"hfac": "hexafluoroacetylacetonate, C5HO2F6"}, "face": "Ir(111)", "about": "Part of a network of reactions for the thermal atomic layer deposition of Ir on itself. The slab was cut from the crystal at rev-vdW-DF2's lattice (a = 3.859 Å), and is 11.1 Å thick, with its lowest 67% of atoms held. In rev-vdW-DF2's tests of this slab with Cl, CO and an adatom, a finer k-mesh than the energies' moved an energy of adsorption by up to 0.02 eV (1.0%), a wider cell (where the site was the same) by 0.05 eV (2.3%), and more held layers by 0.06 eV (2.9%), where the percentages are of those energies' mean size.", "method": "Plane-wave PAW DFT in our DFT code. rev-vdW-DF2 made the structures and vibrations, from starts that learned potentials proposed, and r²SCAN+rVV10, optB88-vdW and RPBE are single points on those structures. optB88-vdW is close kin to rev-vdW-DF2, so their agreement shows little. RPBE has no dispersion, so it binds large fragments too weakly, to the slab and to each other. A star marks what is adsorbed. Energies are electronic, with no zero-point energy unless they say so. PET-MAD ran with D3 dispersion. The slab is Ir150, with its lowest 100 atoms held, in a cell of 1.61 nm² by 30 Å, with a dipole correction. Its k-mesh is 2×2 shifted for structures and 3×3 shifted for energies, which are extrapolated from a Gaussian smearing of 0.2 eV. Each energy had a search for lower electronic states. rev-vdW-DF2's also tested for a magnet, and the other methods have spin only where it found one. In a bond or a structure the slab's atoms are marked (s) and the layer's (l), and z is from the slab's highest atom under the layer alone. Atoms count as bonded within 1.22 times the sum of their covalent radii plus 0.1 Å, and hollows of different stacking aren't told apart. Wavenumbers are with the slab held still, so by the reduced mass the stretch of a bond to one of its atoms is too low, by up to about half where that atom is much the lighter. The layer is held still too, so the stretch of a heavy atom's bond to one of its light atoms can be several times too low. The layer's copies are spectators, and whatever the equation names is added to them. Every structure has that same count, which stay whole on the slab but are arranged anew, and its energy is taken against the layer alone, as its own search arranged it, which needn't be the lowest way. What is added can squeeze the spectators into the rest of a small cell, which can cost more than on a wide face at this coverage. Only a metal atom that is added, bare or in a complex, may bond to spectators, and not if one of its ligands is their like. Any other bond to one counts as another species, and so as another step. Whether such a layer would form, or last at a process's temperature, isn't tested here.", "the_layer_alone_in_rev-vdW-DF2": {"copies_by_their_bonds": {"C to 1 Ir (×2); O to 1 Ir (×2)": 3}}, "known_errors": ["Against 9 binding energies of H, O and small molecules on Ru, Rh and Ir, derived from measurements, the mean absolute error was 0.33 eV (29% of the mean size) in rev-vdW-DF2, 0.49 (43%) in r²SCAN+rVV10, 0.33 (29%) in optB88-vdW and 0.29 (25%) in RPBE. In rev-vdW-DF2, all of them were too strong. RPBE's error is mostly that of NH₃ and two alkanes, which it binds too weakly or not at all. In rev-vdW-DF2, 7 differences between them of over 0.2 eV (0.61 on average) were 25% off, and 100% had the right sign. So rev-vdW-DF2 missed our pass mark (0.2 eV and 25%, with differences under 50% off and 85% right in sign). Trends between faces are barely tested. No measured case had a halogen, a precursor or a large ligand, or was on Mo or a compound.", "That check is of clean faces. Among spectators only two values were checked, water's binding among O on Ru and CO's barrier to burning among O on Rh (with 0.44 of a layer, against the measured 0.5), and the mean absolute error was 0.18 eV (20% of the mean size) in rev-vdW-DF2, 0.33 (37%) in r²SCAN+rVV10, 0.18 (21%) in optB88-vdW and 0.27 (30%) in RPBE. These are too few for a pass.", "A lower arrangement may exist. A fragment that is no step's reactant has seldom had such a start.", "Of 161 random states and tops on covered faces, a search twice as long from another seed found one lower by over 0.1 eV for 29 (18%), by 1.12 eV at most, and only a higher one for 25. It found one for 1 of the 2 that had none.", "In 14 random cases with no spin in the narrower cells, VASP's r²SCAN+rVV10 gave the saddles' heights over their two ends within 0.008 eV of this program's on average (1.0% of their mean size), and 0.04 eV at worst."], "search": "The learned potential PET-MAD relaxed 73 starts, and then 32 changes to the lowest. Some were set aside, as it broke up (15 starts). Another learned potential relaxed the lowest again. DFT relaxed 3 of the proposed structures.", "reaction": "BH3(g) → BH3*", "its_energy_eV": {"covered": {"rev-vdW-DF2": -2.71, "r²SCAN+rVV10": -3.14, "optB88-vdW": -2.44, "RPBE": -1.91, "range": "1.23 eV, 48% of their mean size (0.70 eV without RPBE)", "signs": "agree"}, "clean": {"rev-vdW-DF2": -2.78, "r²SCAN+rVV10": -3.21, "optB88-vdW": -2.49, "RPBE": -2.15}}, "rise_from_the_clean_face_eV": {"rev-vdW-DF2": 0.07, "r²SCAN+rVV10": 0.08, "optB88-vdW": 0.06, "RPBE": 0.24, "range": "0.18 eV, 160% of their mean size (0.02 eV without RPBE)", "signs": "agree"}, "in_rev-vdW-DF2": {"bonded": "B to 3 Ir; H to 1 Ir (×3)", "bonded_on_the_clean_face": "B to 3 Ir; H to 1 Ir (×3)", "bonds_to_the_slab_Å": {"B1–Ir(s)": [2.12, 2.12, 2.13], "H2–Ir(s)": [1.82], "H3–Ir(s)": [1.81], "H4–Ir(s)": [1.82]}, "own_bonds_Å": {"B1–H2": 1.34, "B1–H3": 1.34, "B1–H4": 1.34}, "bader_charge_e": 0.1, "bader_charges_e": {"B1": 1.0, "H2": -0.3, "H3": -0.3, "H4": -0.3}, "work_function_eV": {"the_layer_alone": 6.14, "with_it": 6.05}, "wavenumbers_cm-1": "418 429 491 593 604 629 796 811 1169 1756 1808 1812", "to_the_nearest_spectators_Å": ["H3–F(l) 2.44", "H2–F(l) 2.47", "H4–F(l) 3.34"], "structure_Å": "B1 0.00 0.00 1.32; H2 1.09 -0.65 1.74; H3 -1.09 -0.65 1.74; H4 -0.01 1.27 1.74; Ir(s) -1.41 -0.81 -0.04; Ir(s) 1.42 -0.81 -0.04; Ir(s) 0.01 1.63 -0.04; F(l) -2.84 0.37 3.09; F(l) 3.08 -0.03 3.07; F(l) -2.15 3.15 3.50"}, "notes": ["Some of the clean face's values are from a cell of another width."], "run_times": ["a search for a fragment's layers with the learned potential PET-MAD (234 atoms): 5,997 s on 16 vCPUs (AMD EPYC).", "anneals by molecular dynamics, and relaxations with a learned potential, and not DFT (192 atoms): 169 s on one shared H100.", "relaxations with a learned potential, and not DFT, 2 runs (192 to 196 atoms): 1 to 3 s each on one shared H100.", "rev-vdW-DF2 relaxation of a slab in our DFT code, 7 runs (192 to 196 atoms): 426 to 946 s each on 16 vCPUs (AMD EPYC, Intel Xeon).", "a run of our DFT code that needed more memory, 3 runs (192 to 196 atoms): 397 to 481 s each on 16 vCPUs (AMD EPYC, Intel Xeon).", "a run of our DFT code that needed more memory (192 atoms): 1,212 s on 32 vCPUs (AMD EPYC).", "rev-vdW-DF2 single point on a slab in our DFT code, with a search for lower electronic states (192 atoms): 1,584 s on 60 vCPUs (Intel Xeon).", "a search for a fragment's poses with the learned potential PET-MAD (154 atoms): 449 s on 16 vCPUs (Intel Xeon).", "a search for a fragment's poses among spectators with the learned potential PET-MAD (196 atoms): 779 s on 16 vCPUs (Intel Xeon).", "rev-vdW-DF2 single point on a slab in our DFT code, with a search for lower electronic states, 2 runs (192 to 196 atoms): 812 to 1,171 s each on 32 vCPUs (AMD EPYC).", "r²SCAN+rVV10 single point on a slab in our DFT code, with a search for lower electronic states, 2 runs (192 to 196 atoms): 707 to 1,039 s each on 16 vCPUs (AMD EPYC).", "optB88-vdW single point on a slab in our DFT code, with a search for lower electronic states, 2 runs (192 to 196 atoms): 249 to 357 s each on 16 vCPUs (AMD EPYC).", "RPBE single point on a slab in our DFT code, with a search for lower electronic states, 2 runs (192 to 196 atoms): 304 to 690 s each on 16 vCPUs (AMD EPYC, Intel Xeon).", "rev-vdW-DF2 single point on a slab in our DFT code, with a search for lower electronic states (192 atoms): 203 s on 16 vCPUs (AMD EPYC).", "rev-vdW-DF2 force constants of an adsorbate by finite differences in our DFT code (196 atoms): 1,334 s on 16 vCPUs (AMD EPYC)."]}